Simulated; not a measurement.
{"formula": "Li2CdZrSe4", "space_group": "P2/m", "property": "relaxed structure and formation energy", "method": {"name": "r²SCAN", "program": "dft", "known_error": "On compounds other than oxides and halides in our tests, it missed measured formation enthalpies by 0.06 eV per atom and volumes by 1.6% on average. Its competing phases and elements may have used any of our builds. Put on one zero, their energies agreed within 0.13 meV per atom in nine of ten, but about one magnetic run in fifty ended in another state."}, "notes": ["A learned potential took the relaxation's first steps, and DFT finished it. No distortion of lower symmetry was looked for, except any that an order of spins or orbitals brings, so the crystal may be unstable against one.", "The hull is built from a list of measured and predicted phases of these elements, in the same method. Most of those were relaxed by a learned potential and then loosely by DFT, which in a few left the potential's cell as it was.", "In our tests the cohesive energies of 22 transition metals missed by 0.4 eV per atom on average, and a compound carries its elements' errors in proportion.", "A label such as Li1 counts that element's sites, in the structure's order.", "Our list of phases has no other structure of this formula, so none was compared."], "values": {"formation_energy_eV_per_atom": -1.287, "energy_above_hull_meV_per_atom": 59, "cohesive_energy_eV_per_atom": 3.79, "band_gap_eV": 0.73, "gap_is_direct": false, "least_direct_gap_eV": 0.77, "density_g_per_cm3": 5.15, "volume_Å3_per_atom": 21.49, "magnetic_order": "none", "dimensions_of_bonding": 3, "is_polar": false, "nearest_neighbours_Å": {"Li–Se": 2.7, "Zr–Se": 2.71, "Cd–Se": 2.76}, "neighbours": {"Li1": "6 Se (4 at 2.82 and 2 at 2.91 Å) [LiSe₆ octahedron]", "Li2": "6 Se (2 at 2.70 and 4 at 2.77 Å) [LiSe₆ octahedron]", "Cd": "6 Se (4 at 2.76 and 2 at 2.91 Å) [CdSe₆ octahedron, angles 87 to 93°]", "Zr": "6 Se (2 at 2.71 and 4 at 2.72 Å) [ZrSe₆ octahedron]", "Se1": "1 Zr at 2.71 Å, 2 Cd at 2.76 Å and 3 Li (2 at 2.77 and 1 at 2.91 Å)", "Se2": "3 Li (1 at 2.70 and 2 at 2.82 Å), 2 Zr at 2.72 Å and 1 Cd at 2.91 Å"}, "shortest_distances_of_other_pairs_Å": {"Li–Li": 3.9, "Cd–Cd": 3.9, "Zr–Zr": 3.9, "Li–Cd": 3.93, "Li–Zr": 3.93, "Cd–Zr": 3.95}, "lowest_mixture_of_other_formulas": [{"formula": "Li2ZrSe3", "space_group": "C2/m", "share_of_atoms": 0.75, "formation_energy_eV_per_atom": -1.541, "structure_is_by_analogy": true}, {"formula": "CdSe", "space_group": "P6_3mc", "share_of_atoms": 0.25, "formation_energy_eV_per_atom": -0.765, "structure_is_from": "the Materials Project"}], "energy_above_that_mixture_meV_per_atom": 59}, "structure": {"cell": {"a": 6.82, "b": 3.901, "c": 6.879, "beta": 110.07}, "sites": [["Li", "1a", 0, 0, 0], ["Li", "1f", 0, 0.5, 0.5], ["Cd", "1e", 0.5, 0.5, 0], ["Zr", "1g", 0.5, 0, 0.5], ["Se", "2m", 0.2601, 0, 0.7422], ["Se", "2n", 0.2494, 0.5, 0.2676]], "relaxed_in": "r²SCAN", "before_relaxation": {"source": "a calculated one from the Alexandria database", "space_group": "P2/m", "cell": {"a": 6.844, "b": 3.916, "c": 6.932, "beta": 110.28}, "sites": [["Li", "1a", 0, 0, 0], ["Li", "1f", 0, 0.5, 0.5], ["Cd", "1e", 0.5, 0.5, 0], ["Zr", "1g", 0.5, 0, 0.5], ["Se", "2m", 0.2583, 0, 0.7412], ["Se", "2n", 0.2471, 0.5, 0.268]]}}, "notes_on_the_results": {"notes": ["Through its 6 Se, Li1 shares edges with 6 Li, 4 Cd and 2 Zr, and corners with 6 Zr. Through its 6 Se, Li2 shares edges with 6 Li, 2 Cd and 4 Zr, and corners with 6 Cd. Through its 6 Se, Cd shares edges with 6 Li, 2 Cd and 4 Zr, and corners with 6 Li. Through its 6 Se, Zr shares edges with 6 Li, 4 Cd and 2 Zr, and corners with 6 Li.", "The formation energy is relative to bcc Li, hcp Cd, ω-Zr (lower in r²SCAN than its usual form) and trigonal Se.", "No moments survive from a start with parallel spins.", "The band gap is indirect, from the zone-boundary point k = (0.5, 0, −0.5) to Γ. The least direct gap lies at the zone-boundary point k = (0.5, 0, −0.5). Here k is in the reciprocal axes of the conventional cell.", "At its size, the gap in r²SCAN is typically 20 to 40% too narrow, by our tests, and can be under half the real one."]}, "run_times": {"relaxation_and_ground_state": ["The learned potential PET-MAD, first guess at the structure, which DFT may not use (8 atoms): 13 s on 4 vCPUs (AMD EPYC).", "r²SCAN single point, 3 runs (8 atoms): from 10 s (54 k-points, spin-polarised) to 16 s (256 k-points) on 4 vCPUs (Intel Xeon), summing to 39 s.", "r²SCAN relaxation (8 atoms, 120 k-points, 5 steps): 7 s on 16 vCPUs (AMD EPYC).", "r²SCAN single point with band energies (8 atoms, 120 k-points, bands at 237 k-points): 15 s on 16 vCPUs (Intel Xeon).", "r²SCAN single point with band energies (8 atoms, 120 k-points, bands at 22 k-points): 11 s on 4 vCPUs (Intel Xeon).", "Together these used 10 vCPU-minutes."]}}